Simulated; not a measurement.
{"formula": "Mg5Pd4Ga", "space_group": "P4/mmm", "property": "orbital make-up of the electronic states", "method": {"name": "r²SCAN, with Löwdin's projections of the states", "program": "our DFT code", "known_error": "In our tests on 61 crystals, our DFT code and VASP agreed within 0.05 eV on a centre and 1 point on a share nine times in ten, but another choice of orbitals often changes a share by 10 to 60% of itself, and typically moves a centre by 0.1 eV, or by 0.3 for an early metal's d and 0.7 for a metal's p."}, "notes": ["Our DFT code projects the states on free atoms' orbitals, made orthogonal by Löwdin's method, and our own script averages over energy, so counts and shares are approximate.", "A shell's centre is the mean energy of the middle 80% of its filled states, over all its element's atoms, and its marks are the means around their 10% and 90% points. Its count includes its share of the bonds, so a formally empty shell has one too.", "Energies are from the Fermi level, and states are counted down to −12 eV, or −17 for Ga 4s and Ga 4p. A shell may have gaps between its marks, so its centre is a mean and needn't be a level. Weight in a distant band can pull a mark far out, and the centre too.", "Densities of states are of both spins, and are converged to about 5%, except beside narrow peaks and in dips. Those at the Fermi level are averaged over about 0.1 eV, so beside a steep edge they take in its tail."], "caution": "Some of these results are doubtful; see the notes after them.", "values": {"filled_shells": {"Pd 4d": {"electrons_per_atom": 9.7, "centre_eV": -3.25, "lower_mark_eV": -4.4, "upper_mark_eV": -2.2}, "Ga 4s": {"electrons_per_atom": 1.6, "centre_eV": -6.04, "lower_mark_eV": -9.0, "upper_mark_eV": -1.6}, "Ga 4p": {"electrons_per_atom": 2.8, "centre_eV": -3.03, "lower_mark_eV": -6.9, "upper_mark_eV": -0.7}}, "states_at_the_fermi_level_per_eV_per_atom": 0.31, "mean_states_per_eV_per_atom_in_ranges_from_the_fermi_level": {"−1.5 to 0 eV": 0.28, "−0.3 to 0 eV": 0.33, "0 to 0.3 eV": 0.31, "0 to 1.5 eV": 0.3}, "shares_at_the_fermi_level_percent": {"Pd 4d": 20, "Ga 4p": 14, "Ga 4s": 4, "the rest": 62}, "states_at_the_fermi_level_per_eV_per_atom_of_its_element": {"Pd 4d": 0.16, "Ga 4s": 0.12, "Ga 4p": 0.45}}, "structure": {"cell": {"a": 3.195, "c": 15.846}, "sites": [["Mg", "1a", 0, 0, 0], ["Mg", "2g", 0, 0, 0.1953], ["Mg", "2g", 0, 0, 0.3894], ["Pd", "2h", 0.5, 0.5, 0.0972], ["Pd", "2h", 0.5, 0.5, 0.2942], ["Ga", "1d", 0.5, 0.5, 0.5]], "relaxed_in": "r²SCAN", "starting_structure": "a calculated one from the Alexandria database"}, "ground_state": {"method": "r²SCAN", "program": "our DFT code", "energy_above_hull_meV_per_atom": 35, "magnetic_order": "none"}, "notes_on_the_results": {"notes": ["Within 1.5 eV of the Fermi level the density of states, per eV and atom and averaged over about 0.1 eV, is highest (0.34) at +0.35 eV. Within 1.5 eV of the Fermi level it is lowest (0.22) at −0.75 eV.", "The rest of the states lies in shells that aren't named, such as most elements' outer s, or in no orbital, as between the atoms. At the Fermi level it is so large that the named shells are a poor description. Most metals' empty p shells aren't projected on, so their neighbours' counts and shares take in part of that weight."]}, "run_times": {"this_property": ["Our DFT code, r²SCAN single point with density of states (10 atoms, 363 k-points, 2,205-point k-mesh for the density of states): 16 s on 16 vCPUs (AMD EPYC)."]}}